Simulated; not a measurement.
{"formula": "V2RhPd", "space_group": "P4/mmm", "property": "Bader charges", "method": {"name": "r²SCAN, with Bader's analysis of the density", "program": "our DFT code", "known_error": "In our tests on over 100 crystals, our DFT code's and VASP's mean charges of an element differed by 0.01 e in the median, and by about 0.3 e at most, in perchlorates, where our DFT code's match a calculation with all the electrons."}, "notes": ["A Bader charge is not an oxidation state: in a salt it's usually smaller, and in an alloy it also counts how the atoms share the space.", "Our own script averages the atoms' charges, and gives any maximum of the density on a bond between two like atoms of a non-metal or metalloid to those atoms.", "Electrons between the atoms, as in an electride, count as an atom's unless the density has a maximum there.", "The remaining notes are on the crystal's structure and ground state.", "r²SCAN can give a metal moments that are too large, or that the real one lacks, and can choose the wrong order."], "structure": {"cell": {"a": 3.827, "c": 3.761}, "sites": [["V", "2e", 0, 0.5, 0.5], ["Rh", "1a", 0, 0, 0], ["Pd", "1c", 0.5, 0.5, 0]], "relaxed_in": "r²SCAN", "starting_structure": "a calculated one from the Alexandria database"}, "values": {"mean_charges_e": {"V": 0.99, "Rh": -1.0, "Pd": -0.99}, "mean_basin_volumes_Å3": {"V": 10.3, "Rh": 17.4, "Pd": 17.1}}, "ground_state": {"method": "r²SCAN", "program": "our DFT code", "energy_above_hull_meV_per_atom": 70, "magnetic_order": "antiferromagnetic"}, "run_times": {"this_property": ["Our DFT code, r²SCAN single point with Bader charges (4 atoms, 4,050 k-points, spin-polarised): 49 s on 16 vCPUs (AMD EPYC)."]}}